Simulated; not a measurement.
{"formula": "K14Fe4O13", "space_group": "P2_1/c", "property": "effective masses", "method": {"name": "r²SCAN+U without spin–orbit coupling or phonons, as the bare bands' conductivity masses, averaged over each edge's carriers at 300 K", "program": "The DFT code and BoltzTraP2 26.3.1"}, "notes": ["A carrier's mass is the harmonic mean over directions.", "The distance to the next band is the least at one k-point, among the states within 0.1 eV of the edge.", "The moments are held in their order, which a real crystal may have lost at 300 K. Another order, even of nearly the same energy, can halve or double a heavy mass.", "Values are capped at 50 mₑ. A heavier mass is only rough, and the interpolation's noise can make it far too light.", "These masses can depend strongly on the U, and with the same U two codes differed by a quarter in one of our tests. Real carriers in such a crystal may hop as small polarons, which are left out.", "The remaining notes are on the crystal's structure and ground state.", "In our tests on oxides, the gap in r²SCAN with a U missed measured ones by 0.5 eV on average, and was about as often too wide as too narrow.", "r²SCAN+U can choose the wrong magnetic order, or give one to a crystal that really has none."], "caution": "Some of these results are doubtful; see the notes after them.", "structure": {"cell": {"a": 6.672, "b": 29.549, "c": 6.683, "beta": 119.08}, "sites": [["K", "4e", 0.2183, 0.114, 0.4572], ["K", "4e", 0.2218, 0.7192, 0.945], ["K", "4e", 0.2241, 0.229, 0.4425], ["K", "4e", 0.229, 0.001, 0.4582], ["K", "4e", 0.2388, 0.6117, 0.9556], ["K", "4e", 0.3534, 0.0504, 0.0034], ["K", "4e", 0.3696, 0.6513, 0.5018], ["Fe", "4e", 0.1492, 0.1636, 0.0016], ["Fe", "4e", 0.1552, 0.5544, 0.4994], ["O", "2a", 0, 0, 0], ["O", "4e", 0.0271, 0.1037, 0.9982], ["O", "4e", 0.0611, 0.7063, 0.4985], ["O", "4e", 0.1708, 0.1718, 0.7326], ["O", "4e", 0.1748, 0.5566, 0.2301], ["O", "4e", 0.4324, 0.1696, 0.2718], ["O", "4e", 0.4408, 0.5567, 0.7659]], "relaxed_in": "r²SCAN+U (U = 2.5 eV on Fe)", "starting_structure": "a measured one from the Crystallography Open Database"}, "values": {"electron_mass_mₑ": 0.6, "electron_masses_by_direction_mₑ": {"along b": 0.66, "across that direction": 0.58}, "electron_density_of_states_mass_mₑ": 0.59, "effective_density_of_conduction_states_at_300_K_per_cm3": 1.1e+19, "distance_to_the_next_conduction_band_of_its_spin_eV": 0.0, "hole_mass_mₑ": 48, "hole_masses_by_direction_mₑ": {"along a": 16, "normal to the ab plane": "over 50", "along b": "over 50"}, "hole_density_of_states_mass_mₑ": 13, "effective_density_of_valence_states_at_300_K_per_cm3": 1.2e+21, "distance_to_the_next_valence_band_of_its_spin_eV": 0.0}, "ground_state": {"method": "r²SCAN+U", "program": "dft", "energy_above_hull_meV_per_atom": 0, "magnetic_order": "antiferromagnetic"}, "notes_on_the_results": {"notes": ["Holes: 16.3 mₑ along a, 850 normal to the ab plane and 12000 along b, with a harmonic mean of 48.0. Their density-of-states mass, with all bands and valleys, is 13.4 mₑ. Two bands of one spin meet at the edge, to within 5 meV.", "The magnetic cell is twice as large as the crystal's primitive cell. That folds the bands, so the next band can be the same one, brought from another wavevector."], "on_the_method": {"known_error": "We have no test on magnets or on bands as narrow as its holes', whose masses depend strongly on the functional and the U, and whose real carriers often hop as small polarons."}}, "run_times": {"this_property": ["r²SCAN+U single point with band energies, 10 runs (124 atoms, 20 k-points, spin-polarised): from 5.0 min (bands at 13 k-points) to 36 min (bands at 108 k-points) on 16 vCPUs, summing to 4.5 h.", "BoltzTraP2, band interpolation and Boltzmann transport (124 atoms, 36 bands, 259 irreducible k-points): 7 s on 4 vCPUs (Intel Xeon).", "Together these used 73 vCPU-hours."]}}